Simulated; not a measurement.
{"series": "H2O* → OH* + H* on Ir(211)", "what_changes": "the layer that covers the face", "about": "These values are gathered from the members' own records, and the series may have further members that aren't given here. A pair of members is compared in the methods that have both. The methods disagree on it if two put it in opposite orders, each by more than any stated margin, and it's otherwise too close to tell if one is within that margin. Signs are counted likewise. A percentage is null where the mean size is within the margin. Agreement between methods doesn't show that they're right.", "quantities": [{"quantity": "the top above the free molecule, in eV", "methods_and_checks": ["Plane-wave PAW DFT. rev-vdW-DF2 made the structures and vibrations, from starts that learned potentials proposed, and r²SCAN+rVV10, optB88-vdW and RPBE are single points on those structures. optB88-vdW is close kin to rev-vdW-DF2, so their agreement shows little. RPBE has no dispersion, so it binds large fragments too weakly, to the slab and to each other. A star marks what is adsorbed. Energies are electronic, with no zero-point energy unless they say so. PET-MAD ran with D3 dispersion. A covered cell keeps its whole layer, and no barrier to getting through that is counted. Against 15 barriers of small molecules on Ru, Rh, Ir and NiAl, derived from measurements (three are those of functionals that match molecular beams, one of them RPBE), the mean absolute error was 0.41 eV (46% of the mean size) in rev-vdW-DF2, 0.50 (55%) in r²SCAN+rVV10, 0.35 (39%) in optB88-vdW and 0.16 (18%) in RPBE. On average rev-vdW-DF2 put the 7 from the gas 0.56 eV (77%) too low, the 5 splittings on the surface 0.29 eV (31%) too low and the 3 recombinations 0.28 eV (22%) too high. In rev-vdW-DF2, 29 differences between them of over 0.2 eV (0.87 on average) were 58% off, and 86% had the right sign. So rev-vdW-DF2 missed our pass mark (0.2 eV and 25%, with differences under 50% off and 85% right in sign). RPBE met it. Trends between faces are barely tested. No measured case had a halogen, a precursor or a large ligand, or was on Mo or a silicide. That check is of clean faces. Among spectators only two values were checked, water's binding among O on Ru and CO's barrier to burning among O on Rh (with 0.44 of a layer, against the measured 0.5), and the mean absolute error was 0.18 eV (20% of the mean size) in rev-vdW-DF2, 0.33 (37%) in r²SCAN+rVV10, 0.18 (21%) in optB88-vdW and 0.27 (30%) in RPBE. These are too few for a pass."], "members": [{"member": "none", "rev-vdW-DF2": -0.11, "r²SCAN+rVV10": -0.21, "optB88-vdW": -0.07, "RPBE": 0.36}, {"member": "(Cp)*, 3 in the cell, or 1.6 a nm² (Cp is cyclopentadienyl, C5H5)", "note": "Its own record lists doubts.", "rev-vdW-DF2": -0.08, "r²SCAN+rVV10": -0.19, "optB88-vdW": -0.05, "RPBE": 0.4}, {"member": "(EtCp)*, 3 in the cell, or 1.6 a nm² (EtCp is ethylcyclopentadienyl, C7H9)", "note": "Its own record lists doubts.", "rev-vdW-DF2": -0.13, "r²SCAN+rVV10": -0.23, "optB88-vdW": -0.12, "RPBE": 0.34}, {"member": "(MeCp)*, 3 in the cell, or 1.6 a nm² (MeCp is methylcyclopentadienyl, C6H7)", "note": "Its own record lists doubts.", "rev-vdW-DF2": -0.08, "r²SCAN+rVV10": -0.19, "optB88-vdW": -0.06, "RPBE": 0.39}, {"member": "acac*, 3 in the cell, or 1.6 a nm² (acac is acetylacetonate, C5H7O2)", "note": "Its own record lists doubts. ", "rev-vdW-DF2": -0.05, "r²SCAN+rVV10": -0.2, "optB88-vdW": -0.04, "RPBE": 0.73}, {"member": "hfac*, 3 in the cell, or 1.6 a nm² (hfac is hexafluoroacetylacetonate, C5HO2F6)", "note": "Its own record lists doubts.", "rev-vdW-DF2": -0.16, "r²SCAN+rVV10": -0.3, "optB88-vdW": -0.13, "RPBE": 0.41}, {"member": "CH2CHCH2*, 2 in the cell, or 1.8 a nm²", "note": "Its own record lists doubts.", "rev-vdW-DF2": -0.1, "r²SCAN+rVV10": -0.17, "optB88-vdW": -0.09, "RPBE": 0.4}, {"member": "O*, 10 in the cell, or 9.1 a nm²", "note": "Its own record lists doubts. ", "r²SCAN+rVV10": 0.12, "optB88-vdW": 0.38, "RPBE": 1.14}, {"member": "F*, 16 in the cell, or 14.6 a nm²", "note": "Its own record lists doubts. ", "rev-vdW-DF2": 0.73, "r²SCAN+rVV10": 0.46, "optB88-vdW": 0.8, "RPBE": 1.73}]}]}